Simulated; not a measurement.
{"material": "amorphous Al₀.₇La₀.₃O₁.₅ on InGaAs₂", "family": "amorphous insulators on silicon, germanium and other cubic channels", "design": {"channel": "InGaAs2", "host": "Al", "guest": "La", "share": 0.3, "nitrogen": 0}, "what": "one cell of amorphous Al₀.₇La₀.₃O₁.₅", "formula": "Al31La13O66", "method": "Quenched from the melt with the learned potential PET-MAD, which also gave the vibrations, and relaxed with its cell in r²SCAN (our DFT code). The gap with vibrations is from one snapshot, so its difference from the gap at rest is noisy. A gap is at Γ. It passes over one filled level for every 20 anions, and up to as many empty ones that are spread over fewer than ten atoms. Our DFT code is version 0.2.0, and VASP is version 6.6.1, in our patched build r10. PET-MAD gives forces in two ways, as the gradient of its energy and by a quicker direct prediction, which needn't agree with it. This cell was quenched with the gradient, and the glasses in the method's own check against measurements with the direct forces. The optical permittivity is from r²SCAN in VASP.", "check_against_measurements": {"summary": "This method failed its check, against internal photoemission from one group on 12 channels and photoemission from seven groups on silicon. Between channels, a change in the insulator's conduction edge over the channel's valence edge was 0.68 eV off (root mean square), where 0.5 was allowed and predicting no change gives 0.70. A change of insulator was 0.69 eV off for electrons, against 0.64, and 0.87 for holes, against 0.92. Without silica, both were about twice as far off as predicting no change. Against internal photoemission, the conduction edges of insulators other than silica lay 0.5 eV too low on silicon, on average, and 0.5 eV too high on germanium. Barriers for holes were 0.7 eV too high on average, and Al₂O₃'s and HfO₂'s on silicon 0.9 to 2.3 eV too high. Nine of the alloy channels weren't compared, SiGe among them. The channel's gap, which the barrier for electrons subtracts, is unchecked, as are the density, the permittivity and the bonds.", "properties": {}}, "caveats": ["By our own rule, a cell is partly crystallised if its cations' strongest Bragg peak is over half a perfect crystal's. Glassy ones have 0.15 to 0.4 of it, and some lie between.", "The hybrid's gaps of these glasses can miss those of real films by about 2 eV either way. Silica's is 9.9 eV against a measured 8.9 (Afanas'ev and Stesmans, 2000)."], "quench_ps": 13.8, "partly_crystallised": false, "density_g_cm3": 4.017, "optical_permittivity_zz": 3.104, "gap_ev": {"r2scan": 4.185, "hse06": 5.222, "dielectric_dependent_pbe0": 6.63, "dielectric_dependent_pbe0_with_vibrations": 6.52}, "cations": {"Al": {"anions_around": 4.258, "median_bond_angstrom": 1.779}, "La": {"anions_around": 6.538, "median_bond_angstrom": 2.489}}, "largest_force_left_ev_angstrom": 0.044, "structure_from_learned_potential": {"lattice_angstrom": [[11.546, 0.0, 0.0], [0.0, 11.546, 0.0], [0.0, 0.0, 11.546]], "sites_fractional": [["O", 0.2757, 0.783, 0.6842], ["La", 0.1349, 0.6116, 0.72], ["O", 0.2714, 0.7451, 0.2683], ["O", 0.1225, 0.2806, 0.2116], ["O", 0.1936, 0.4288, 0.6803], ["La", 0.7924, 0.9037, 0.0483], ["Al", 0.4906, 0.5508, 0.8296], ["La", 0.88, 0.8291, 0.7509], ["Al", 0.4115, 0.7861, 0.3115], ["O", 0.9009, 0.9784, 0.8829], ["Al", 0.1899, 0.1137, 0.888], ["O", 0.0266, 0.4683, 0.8543], ["O", 0.736, 0.0593, 0.6175], ["O", 0.4252, 0.066, 0.3924], ["O", 0.1812, 0.1094, 0.3897], ["O", 0.6829, 0.8109, 0.6698], ["Al", 0.3165, 0.6476, 0.0002], ["O", 0.7841, 0.8505, 0.236], ["La", 0.2729, 0.4175, 0.5037], ["O", 0.3306, 0.3165, 0.0631], ["Al", 0.502, 0.5769, 0.1734], ["Al", 0.018, 0.3262, 0.7993], ["Al", 0.6466, 0.9338, 0.586], ["O", 0.3459, 0.7982, 0.0041], ["O", 0.6246, 0.1717, 0.8615], ["O", 0.4841, 0.6939, 0.5604], ["O", 0.5013, 0.6573, 0.3129], ["Al", 0.9057, 0.7331, 0.2356], ["O", 0.0648, 0.6836, 0.2644], ["O", 0.2514, 0.6116, 0.526], ["La", 0.6049, 0.0425, 0.2848], ["Al", 0.9946, 0.8225, 0.516], ["O", 0.456, 0.0271, 0.0347], ["O", 0.352, 0.2918, 0.3126], ["O", 0.3415, 0.5746, 0.8675], ["La", 0.3139, 0.3521, 0.8293], ["O", 0.8702, 0.9147, 0.5325], ["Al", 0.9771, 0.2717, 0.5257], ["O", 0.0063, 0.1178, 0.5314], ["O", 0.067, 0.9102, 0.6326], ["Al", 0.3958, 0.9816, 0.5156], ["O", 0.9497, 0.3285, 0.662], ["O", 0.9757, 0.6916, 0.5975], ["O", 0.1029, 0.887, 0.4235], ["Al", 0.2039, 0.6186, 0.1986], ["Al", 0.8119, 0.4706, 0.2122], ["Al", 0.3106, 0.1354, 0.3196], ["Al", 0.6298, 0.7196, 0.9431], ["O", 0.0413, 0.3743, 0.4317], ["O", 0.5582, 0.6864, 0.8146], ["O", 0.7791, 0.7236, 0.9153], ["Al", 0.7982, 0.8863, 0.3858], ["O", 0.3675, 0.8426, 0.4498], ["Al", 0.1283, 0.0229, 0.5051], ["Al", 0.7139, 0.3073, 0.4384], ["O", 0.8331, 0.2287, 0.4903], ["O", 0.7698, 0.447, 0.0691], ["O", 0.4076, 0.3288, 0.6456], ["La", 0.4967, 0.0324, 0.8384], ["O", 0.3546, 0.5816, 0.1336], ["O", 0.6053, 0.2377, 0.3619], ["O", 0.8686, 0.0942, 0.088], ["O", 0.2006, 0.4753, 0.262], ["Al", 0.9375, 0.1112, 0.9527], ["Al", 0.5038, 0.3093, 0.2735], ["O", 0.9619, 0.4582, 0.1935], ["O", 0.1667, 0.6448, 0.0468], ["O", 0.8121, 0.615, 0.2584], ["O", 0.483, 0.8764, 0.2151], ["O", 0.5462, 0.4352, 0.2027], ["La", 0.8618, 0.5747, 0.4588], ["O", 0.908, 0.2363, 0.8707], ["Al", 0.0631, 0.4004, 0.2821], ["La", 0.046, 0.0971, 0.2107], ["O", 0.5147, 0.4163, 0.8919], ["O", 0.939, 0.7658, 0.0876], ["La", 0.7583, 0.229, 0.7216], ["O", 0.5908, 0.8644, 0.9786], ["O", 0.1085, 0.9137, 0.1844], ["O", 0.2078, 0.9729, 0.8326], ["La", 0.6241, 0.3282, 0.0199], ["Al", 0.5453, 0.6027, 0.4499], ["O", 0.3377, 0.155, 0.9099], ["O", 0.2825, 0.1094, 0.1752], ["Al", 0.4603, 0.8794, 0.0647], ["O", 0.6638, 0.3433, 0.5787], ["Al", 0.3807, 0.1611, 0.0704], ["O", 0.1402, 0.2349, 0.8139], ["O", 0.5033, 0.9786, 0.623], ["O", 0.5142, 0.2046, 0.1568], ["O", 0.2622, 0.0106, 0.588], ["O", 0.6815, 0.6173, 0.5223], ["Al", 0.5282, 0.405, 0.599], ["Al", 0.8534, 0.0705, 0.506], ["Al", 0.1382, 0.8162, 0.2939], ["Al", 0.6028, 0.6764, 0.6594], ["O", 0.9052, 0.7673, 0.3919], ["Al", 0.3377, 0.7304, 0.5568], ["O", 0.7748, 0.4125, 0.3498], ["La", 0.9368, 0.582, 0.9899], ["O", 0.8194, 0.0404, 0.3585], ["O", 0.5665, 0.6344, 0.0498], ["O", 0.4864, 0.4629, 0.4617], ["La", 0.1213, 0.8502, 0.9927], ["Al", 0.2043, 0.9139, 0.6958], ["O", 0.5505, 0.524, 0.6901], ["O", 0.0855, 0.0882, 0.9969], ["Al", 0.2605, 0.3436, 0.1912], ["O", 0.0285, 0.7312, 0.8523], ["O", 0.6502, 0.9038, 0.4359]]}, "structure_after_r2scan": {"lattice_angstrom": [[11.341, -0.06, 0.095], [-0.06, 11.675, 0.224], [0.095, 0.224, 11.552]], "sites_fractional": [["O", 0.282, 0.7844, 0.6846], ["La", 0.1337, 0.6163, 0.7228], ["O", 0.2759, 0.744, 0.2667], ["O", 0.1145, 0.2801, 0.2153], ["O", 0.1867, 0.4343, 0.6856], ["La", 0.7858, 0.9014, 0.0433], ["Al", 0.4954, 0.5463, 0.8319], ["La", 0.8804, 0.8397, 0.7502], ["Al", 0.4184, 0.7831, 0.3093], ["O", 0.8764, 0.998, 0.871], ["Al", 0.1793, 0.114, 0.8855], ["O", 0.0183, 0.4733, 0.855], ["O", 0.742, 0.0495, 0.6162], ["O", 0.4262, 0.0647, 0.3853], ["O", 0.1735, 0.1053, 0.3879], ["O", 0.6888, 0.8036, 0.6606], ["Al", 0.32, 0.6456, 0.0019], ["O", 0.7904, 0.8596, 0.2352], ["La", 0.2709, 0.4224, 0.5107], ["O", 0.323, 0.3148, 0.0619], ["Al", 0.5058, 0.5748, 0.174], ["Al", 0.0087, 0.334, 0.8014], ["Al", 0.65, 0.9294, 0.5825], ["O", 0.3451, 0.7966, 0.0044], ["O", 0.6144, 0.1729, 0.856], ["O", 0.4875, 0.6869, 0.5596], ["O", 0.5056, 0.6539, 0.312], ["Al", 0.9075, 0.7392, 0.235], ["O", 0.0663, 0.6823, 0.2669], ["O", 0.2503, 0.6158, 0.5282], ["La", 0.6096, 0.0436, 0.2751], ["Al", 0.9991, 0.8183, 0.5171], ["O", 0.4496, 0.0273, 0.0309], ["O", 0.3515, 0.2869, 0.3086], ["O", 0.3439, 0.5732, 0.8715], ["La", 0.307, 0.3563, 0.8394], ["O", 0.8777, 0.9136, 0.5296], ["Al", 0.9773, 0.2698, 0.5313], ["O", 0.0106, 0.1185, 0.5464], ["O", 0.0694, 0.907, 0.6346], ["Al", 0.3999, 0.9775, 0.51], ["O", 0.9432, 0.3279, 0.6637], ["O", 0.9756, 0.6888, 0.5999], ["O", 0.1148, 0.8809, 0.4289], ["Al", 0.205, 0.617, 0.2024], ["Al", 0.8059, 0.479, 0.2164], ["Al", 0.3062, 0.133, 0.3176], ["Al", 0.6268, 0.7243, 0.9358], ["O", 0.043, 0.3747, 0.4373], ["O", 0.5625, 0.681, 0.8101], ["O", 0.7799, 0.7312, 0.9132], ["Al", 0.8106, 0.8927, 0.3826], ["O", 0.3763, 0.8406, 0.4463], ["Al", 0.128, 0.019, 0.5087], ["Al", 0.7118, 0.3036, 0.4386], ["O", 0.8351, 0.2247, 0.4866], ["O", 0.7714, 0.4573, 0.0714], ["O", 0.4016, 0.3301, 0.6577], ["La", 0.4809, 0.0373, 0.8311], ["O", 0.3558, 0.5797, 0.1372], ["O", 0.6114, 0.2337, 0.3522], ["O", 0.8479, 0.093, 0.0868], ["O", 0.1995, 0.4719, 0.264], ["Al", 0.9224, 0.1162, 0.9529], ["Al", 0.5053, 0.3038, 0.2653], ["O", 0.9591, 0.4645, 0.2008], ["O", 0.1664, 0.6421, 0.0495], ["O", 0.8098, 0.6219, 0.2575], ["O", 0.4911, 0.8752, 0.2095], ["O", 0.5508, 0.434, 0.2019], ["La", 0.8715, 0.5739, 0.4569], ["O", 0.8937, 0.2487, 0.8808], ["Al", 0.0594, 0.3981, 0.2856], ["La", 0.0359, 0.093, 0.213], ["O", 0.5179, 0.4159, 0.9029], ["O", 0.9398, 0.7696, 0.0851], ["La", 0.7599, 0.2131, 0.7205], ["O", 0.5859, 0.8679, 0.9646], ["O", 0.1015, 0.9112, 0.1903], ["O", 0.2111, 0.9783, 0.8293], ["La", 0.6411, 0.3232, 0.0143], ["Al", 0.5494, 0.5983, 0.4501], ["O", 0.327, 0.1583, 0.9117], ["O", 0.277, 0.1068, 0.1752], ["Al", 0.4598, 0.8804, 0.0606], ["O", 0.6569, 0.3271, 0.5794], ["Al", 0.3756, 0.161, 0.0677], ["O", 0.1286, 0.2389, 0.8179], ["O", 0.5055, 0.9732, 0.619], ["O", 0.5145, 0.2041, 0.1489], ["O", 0.2668, 0.0094, 0.5854], ["O", 0.6874, 0.612, 0.521], ["Al", 0.5282, 0.4009, 0.6067], ["Al", 0.8623, 0.069, 0.5054], ["Al", 0.1415, 0.8133, 0.2982], ["Al", 0.6091, 0.6697, 0.6554], ["O", 0.9108, 0.7705, 0.3905], ["Al", 0.3416, 0.7306, 0.5573], ["O", 0.7707, 0.4181, 0.3559], ["La", 0.9378, 0.5874, 0.9942], ["O", 0.853, 0.0424, 0.3538], ["O", 0.5655, 0.6441, 0.0507], ["O", 0.4856, 0.462, 0.4701], ["La", 0.1274, 0.8491, 0.9996], ["Al", 0.2085, 0.9124, 0.6976], ["O", 0.5587, 0.5167, 0.6944], ["O", 0.0711, 0.0803, 0.9934], ["Al", 0.2566, 0.3431, 0.192], ["O", 0.0353, 0.7435, 0.853], ["O", 0.6592, 0.9159, 0.4305]]}, "run_times": ["r²SCAN and HSE06 on the channel's crystal in our DFT code (8 atoms): 279 s on 16 vCPUs (AMD EPYC).", "melt and quench of the insulator on the channel with PET-MAD, 10 runs (250 atoms): 653 to 1,737 s each on 16 vCPUs (AMD EPYC, Intel Xeon).", "r²SCAN relaxation of the stack in our DFT code, 10 runs (250 atoms): 226 to 835 s each on 16 vCPUs (AMD EPYC, Intel Xeon).", "melt, quench and vibrations of the glass with PET-MAD, on its energy's gradient, 6 runs (110 atoms): 4,251 to 4,314 s each on 4 vCPUs (AMD EPYC).", "r²SCAN relaxation of the glass in our DFT code, 6 runs (110 atoms): 75 to 379 s each on 16 vCPUs (AMD EPYC, Intel Xeon).", "levels of the glass in our DFT code, once with HSE06 and twice with dielectric-dependent PBE0, 6 runs (110 atoms): 180 to 323 s each on 16 vCPUs (AMD EPYC)."]}